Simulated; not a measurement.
{"formula": "Na4LiBr5", "space_group": "R-3m", "property": "Bader charges", "method": {"name": "r²SCAN+rVV10, with Bader's analysis of the density", "program": "our DFT code", "known_error": "In our tests on over 100 crystals, our DFT code's and VASP's mean charges of an element differed by 0.01 e in the median, and by about 0.3 e at most, in perchlorates, where our DFT code's match a calculation with all the electrons."}, "notes": ["A Bader charge is not an oxidation state: in a salt it's usually smaller, and in an alloy it also counts how the atoms share the space.", "Our own script averages the atoms' charges, and gives any maximum of the density on a bond between two like atoms of a non-metal or metalloid to those atoms.", "The remaining notes are on the crystal's structure and ground state.", "The gap of a halide in r²SCAN+rVV10 is typically 25 to 35% too narrow, by our tests."], "values": {"mean_charges_e": {"Na": 0.87, "Li": 0.92, "Br": -0.88}, "mean_basin_volumes_Å3": {"Na": 9.3, "Li": 4.1, "Br": 40.8}}, "structure": {"cell": {"a": 4.1, "c": 50.563}, "sites": [["Na", "6c", 0, 0, 0.2009], ["Na", "6c", 0, 0, 0.3974], ["Li", "3a", 0, 0, 0], ["Br", "3b", 0, 0, 0.5], ["Br", "6c", 0, 0, 0.0983], ["Br", "6c", 0, 0, 0.3036]], "relaxed_in": "r²SCAN+rVV10", "starting_structure": "a calculated one from the Alexandria database"}, "ground_state": {"method": "r²SCAN+rVV10", "program": "our DFT code", "energy_above_hull_meV_per_atom": 7, "magnetic_order": "none"}, "run_times": {"this_property": ["Our DFT code, r²SCAN+rVV10 single point with Bader charges (10 atoms, 196 k-points): 18 s on 4 vCPUs (Intel Xeon)."]}}